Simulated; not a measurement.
{"material": "amorphous Fe₇₀Co₂₀B₁₀", "nominal_atomic_percent": {"B": 10.0, "Co": 20.0, "Fe": 70.0}, "how_its_cells_were_made": "The learned potential PET-OMat-S 1.0 cooled 4 melts of about 100 atoms (starting temperature 2500 to 3000 K) at 68 to 83 K/ps, with its pressure corrected to DFT's, to 45% of their starting temperature, and then to 300 K in a few ps. VASP, in r²SCAN at one k-point, with collinear spin from a ferromagnetic start, then relaxed each glass's atoms and volume at 0 K. So fast a quench leaves more disorder than a real glass has, and the composition may really crystallise or unmix.", "cell": "Number 3 of 4. One cell's values scatter about the glass's.", "atoms_in_the_cell": {"B": 10, "Co": 20, "Fe": 70}, "structure": {"method": "A learned potential's quench, relaxed in r²SCAN by VASP.", "cubic_cell_side_angstrom": 10.369, "positions_angstrom": {"B": [[0.16, 9.99, 7.52], [5.65, 6.11, 5.55], [9.31, 6.46, 8.93], [4.0, 2.37, 1.88], [7.62, 0.64, 5.81], [0.27, 6.32, 1.3], [7.29, 3.16, 2.91], [8.56, 8.31, 3.14], [0.88, 9.38, 4.3], [3.5, 6.54, 2.92]], "Co": [[3.13, 0.09, 9.42], [5.33, 9.13, 8.51], [7.45, 6.53, 0.39], [4.75, 8.85, 0.46], [6.7, 2.71, 8.84], [8.07, 1.09, 10.27], [9.77, 7.84, 0.06], [7.02, 0.21, 7.98], [8.48, 3.71, 6.74], [9.21, 3.94, 2.71], [5.03, 3.32, 3.54], [3.47, 2.12, 5.77], [9.72, 10.23, 3.31], [2.07, 6.8, 7.61], [10.25, 5.07, 7.72], [5.63, 6.83, 9.23], [4.55, 3.57, 7.84], [9.63, 5.06, 0.12], [7.79, 7.72, 8.51], [8.33, 1.48, 2.25]], "Fe": [[0.56, 5.86, 3.3], [7.81, 8.9, 6.4], [5.98, 2.33, 1.45], [0.76, 3.66, 4.61], [6.25, 10.3, 1.96], [8.37, 6.35, 6.66], [3.25, 4.95, 9.66], [1.06, 3.83, 9.37], [0.57, 2.67, 6.89], [1.94, 10.34, 2.77], [0.92, 6.14, 5.69], [8.97, 1.25, 7.35], [3.37, 7.62, 9.39], [7.41, 6.98, 4.46], [2.64, 2.49, 3.37], [5.94, 7.58, 6.87], [4.26, 5.99, 7.53], [2.08, 0.48, 7.09], [5.67, 0.67, 9.99], [0.54, 1.21, 9.0], [2.31, 6.47, 1.35], [9.14, 3.07, 8.89], [4.56, 0.75, 3.59], [2.34, 4.42, 6.79], [2.24, 8.81, 0.87], [6.46, 2.35, 6.46], [0.35, 0.13, 0.8], [6.37, 4.87, 7.12], [1.35, 8.72, 6.17], [1.08, 6.4, 9.66], [9.69, 10.14, 5.67], [0.34, 1.99, 2.78], [1.16, 1.12, 4.9], [9.73, 7.81, 4.74], [6.96, 8.93, 10.25], [2.72, 4.92, 3.96], [1.32, 9.01, 8.93], [9.98, 2.53, 0.64], [8.8, 6.44, 2.34], [3.45, 6.86, 5.42], [9.17, 5.14, 4.78], [3.94, 4.38, 1.69], [7.41, 9.7, 4.09], [8.9, 2.24, 4.77], [8.51, 9.45, 1.45], [4.07, 8.57, 2.67], [6.61, 7.82, 2.31], [4.6, 1.14, 7.82], [5.51, 10.36, 5.92], [7.81, 5.1, 8.87], [1.98, 7.7, 3.79], [2.07, 2.11, 0.69], [4.77, 6.54, 1.1], [4.53, 4.34, 5.56], [7.81, 3.64, 0.66], [4.25, 2.58, 10.09], [9.14, 9.72, 9.06], [6.64, 1.62, 4.14], [0.21, 8.25, 2.33], [1.26, 4.2, 1.73], [2.61, 2.45, 8.37], [5.69, 4.59, 10.07], [6.96, 4.34, 4.67], [3.79, 0.46, 1.3], [5.33, 8.34, 4.68], [6.64, 5.04, 2.17], [3.09, 9.75, 4.88], [10.11, 7.78, 7.57], [3.6, 8.78, 7.12], [5.18, 5.99, 3.63]]}}, "density": {"method": "The volume that VASP's r²SCAN gave after the learned potential's quench.", "known_error": "Against 31 measured amorphous metals it was 3% high on average, and its root-mean-square error in a change was 9%.", "g_per_cm3": 7.74}}